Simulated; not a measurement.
{"formula": "Fe3Sn2", "space_group": "R-3m", "property": "Raman spectrum", "method": {"name": "harmonic modes at Γ, from force constants by displacements in r²SCAN", "program": "The DFT code, with our own scripts for the modes and their symmetries", "known_error": "In our tests on 8 metals, half of 23 measured Raman lines were met within 2.1%, but three were 13 to 15% off."}, "notes": ["The lines' areas aren't calculated.", "Scattering by magnons is left out.", "The k-points can move a metal's low modes far: in our tests a denser mesh raised one by half in one metal, and made a large imaginary one real in another.", "The values leave out spin–orbit coupling.", "The remaining notes are on the crystal's structure and ground state.", "r²SCAN puts the magnetic metals Cr, Fe and Co too low in energy beside many of their compounds, so one that has been made can seem unstable, most of all where that element is among its competing phases. r²SCAN puts grey tin, the reference for Sn, about 0.1 eV per atom too far below white tin, the metal (against the real difference in Mehl et al., arXiv:2010.07168). So a metal's formation energy can be about 0.1 eV too high for each Sn atom, as our fit to measured intermetallics also finds, with a wide scatter. That changes its energy above the hull only where elemental Sn is a competing phase.", "r²SCAN can give a metal moments that are too large, or that the real one lacks, and can choose the wrong order."], "caution": "Some of these results are doubtful; see the notes after them.", "structure": {"cell": {"a": 5.333, "c": 20.008}, "sites": [["Fe", "18h", 0.1596, 0.8404, 0.4468], ["Sn", "6c", 0, 0, 0.1047], ["Sn", "6c", 0, 0, 0.3303]], "relaxed_in": "r²SCAN", "starting_structure": "a calculated one from the Materials Project"}, "values": {"lines_allowed_by_symmetry": 9, "strongest_line_cm-1": null, "strongest_line_percent_of_area": null, "strongest_line_efficiency_1e-9_per_cm_per_sr": null, "total_efficiency_1e-9_per_cm_per_sr": null, "lines": [{"frequency_cm-1": 71, "symmetry": "Eg", "kinetic_energy_and_motion": "Sn 52%, Fe 48%"}, {"frequency_cm-1": 86, "symmetry": "A1g", "kinetic_energy_and_motion": "Sn 92%"}, {"frequency_cm-1": 126, "symmetry": "Eg", "kinetic_energy_and_motion": "Fe 62%, Sn 38%"}, {"frequency_cm-1": 140, "symmetry": "Eg", "kinetic_energy_and_motion": "Sn 68%, Fe 32%"}, {"frequency_cm-1": 140, "symmetry": "A1g", "kinetic_energy_and_motion": "Sn 81%, Fe 19%"}, {"frequency_cm-1": 197, "symmetry": "Eg", "kinetic_energy_and_motion": "Fe 90%"}, {"frequency_cm-1": 197, "symmetry": "A1g", "kinetic_energy_and_motion": "Fe 93%"}, {"frequency_cm-1": 225, "symmetry": "A1g", "kinetic_energy_and_motion": "Fe 80%, Sn 20%"}, {"frequency_cm-1": 262, "symmetry": "Eg", "kinetic_energy_and_motion": "Fe 68%, Sn 32%"}], "optical_modes_by_where_symmetry_allows_them": {"Raman": "4A1g + 5Eg", "infrared": "3A2u + 4Eu", "neither Raman nor infrared": "A1u + A2g"}}, "ground_state": {"method": "r²SCAN", "program": "dft", "energy_above_hull_meV_per_atom": 70, "magnetic_order": "ferromagnetic"}, "notes_on_the_results": {"notes": ["In r²SCAN the crystal has no gap, so any laser would be in resonance.", "A separate calculation of its harmonic spectrum, by frozen waves, found no imaginary mode at its own wavevectors.", "The remaining notes are on the crystal's structure and ground state.", "Learned potentials relaxed some other structures of this formula and put them higher, and DFT didn't calculate them, so one may still be lower."]}, "run_times": {"this_property": ["r²SCAN finite-difference Γ-point phonons with their ground state (10 atoms, 675 k-points, spin-polarised): 12 min on 16 vCPUs (AMD EPYC)."]}}